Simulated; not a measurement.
{"formula": "ZnSi64", "space_group": "P-43m", "property": "spin–orbit splittings at the band edges", "method": {"name": "r²SCAN with spin–orbit coupling", "program": "dft", "known_error": "In our tests on 11 semiconductors with no atom heavier than tellurium, r²SCAN's split-off energies were typically 5% under the measured ones (in Carrier and Wei, arXiv:cond-mat/0403409), while its gaps are usually too narrow, and its spin splittings have had only one test against measurement (Sakano et al., arXiv:1205.3005)."}, "notes": ["The bands, and so the gap, were made self-consistent with spin–orbit coupling, with no atom moved.", "But for a few atoms, the crystal's cell is nearly 32 copies of a smaller one. The smaller cell's bands and phonon branches are folded into this one's zone, so a gap may be direct, or a state or mode lie at Γ, only by that folding.", "Coordinates of k are in the reciprocal axes of the conventional cell."], "caution": "The crystal's structure or ground state is in some doubt; see the notes after the results.", "structure": {"cell": {"a": 10.915}, "sites": [["Zn", "1a", 0, 0, 0], ["Si", "4e", 0.1297, 0.1297, 0.1297], ["Si", "4e", 0.2545, 0.2545, 0.2545], ["Si", "4e", 0.625, 0.625, 0.625], ["Si", "4e", 0.75, 0.75, 0.75], ["Si", "6f", 0.2529, 0, 0], ["Si", "6g", 0.2501, 0.5, 0.5], ["Si", "12h", 0.2503, 0.5, 0], ["Si", "12i", 0.1255, 0.1255, 0.624], ["Si", "12i", 0.3762, 0.3762, 0.1247]], "relaxed_in": "r²SCAN", "starting_structure": "a calculated one from the Open Quantum Materials Database"}, "values": {"r²SCAN_gap_without_the_coupling_eV": 0.06, "r²SCAN_gap_with_the_coupling_eV": 0.06, "valence_top_at": "near k = (0.5, 0.42, 0)", "conduction_bottom_at": "X", "valence_spin_splitting_meV": 0, "conduction_spin_splitting_meV": 0, "conduction_spin_splitting_coefficient_α_eV_Å": "under 0.05"}, "ground_state": {"method": "r²SCAN", "program": "dft", "energy_above_hull_meV_per_atom": 39, "magnetic_order": "none"}, "notes_on_the_results": {"notes": ["Without the coupling, neither edge is a threefold level that lies clear of the other bands, so no split-off energy is given.", "Spins at the valence edge: the band's two branches lie within 1 meV of each other. The edge lies 0.048 Å⁻¹ from M, where time reversal makes them meet, and 3.2 meV higher than the band there. That is more than the splitting, so the edge has been moved by something else, and no linear coefficient describes it.", "Spins at the conduction edge: the band's two branches lie within 1 meV of each other. Near X they have no splitting that is linear in k, or one with a coefficient under 0.05 eV Å.", "The remaining notes are on the crystal's structure and ground state.", "In r²SCAN, a gap as narrow as this crystal's is often half the real one, or less."]}, "run_times": {"this_property": ["r²SCAN+SOC single point with band energies (65 atoms, 3×3×3 k-mesh, with a search for the band edges over many further k-points): 5.4 min on 16 vCPUs (AMD EPYC)."]}}